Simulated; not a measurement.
{"formula": "MgNb2O6", "space_group": "Pbcn", "property": "the electronic and static permittivities, Born charges and optical vibrations at Γ", "method": {"name": "the dielectric response, starting from the crystal as relaxed in RPBE", "program": "our DFT code", "run_in": "RPBE", "as_run": ["Our DFT code calculated the response to a field and the vibrations at Γ by perturbation theory in RPBE, for the relaxed crystal. The k-mesh may be coarse for the vibrations. It wasn't refined further, since a small error in their forces would change the static permittivity by under 4%."], "by_quantity": ["birefringence: RPBE, of the electrons alone, at long wavelengths; in size", "refractive index: RPBE, of the electrons alone, at long wavelengths"], "in_general": "Perturbation theory gives the electronic permittivity and, except in most magnets, the Born charges. Where it can't take the ground state's functional, another stands in. Harmonic vibrations give the ions' part. Against measurements, r²SCAN's electronic permittivity was typically 5% off (HSE06's 2%), at worst 31% high or 66% low, and the top frequency 3%. Across 120 crystals, r²SCAN's static permittivity was typically 4% off below 20, and 21% above. Our DFT code gives the electrons' response and force constants. A repeat uses VASP. Our own scripts take slopes where runs give only forces or Berry phases, impose symmetry and sum rules, find the modes, and apply Gonze and Lee's formulas."}, "notes": ["Our DFT code calculated the response to a field and the vibrations at Γ by perturbation theory in RPBE, for the relaxed crystal. The k-mesh may be coarse for the vibrations. It wasn't refined further, since a small error in their forces would change the static permittivity by under 4%."], "values": {"electronic_permittivity": 4.78, "static_permittivity": 26.7, "refractive_index": 2.186, "birefringence": 0.217, "lowest_optical_vibration_at_Γ_in_cm⁻¹": 64, "highest_vibration_at_Γ_without_the_longitudinal_shift_in_cm⁻¹": 862, "highest_vibration_at_Γ_with_the_longitudinal_shift_in_cm⁻¹": 862}, "structure": {"cell": {"a": 14.46, "b": 5.867, "c": 5.106}, "sites": [["Mg", "4c", 0, 0.1674, 0.25], ["Nb", "8d", 0.1605, 0.3177, 0.7436], ["O", "8d", 0.0796, 0.12, 0.5928], ["O", "8d", 0.0975, 0.3957, 0.0647], ["O", "8d", 0.2451, 0.3695, 0.4151]], "relaxed_in": "RPBE", "starting_structure": "a measured one from the Crystallography Open Database"}, "notes_on_the_results": {"notes": ["Electronic permittivity ε∞, with the ions held: 4.38 along a, 4.61 along b and 5.34 along c, with a mean of 4.78. Well below the gap and above the vibrations, the mean gives a refractive index of 2.186, and the birefringence is 0.217.", "Born charges in e, as means over directions: Mg +2.83 (principal values +2.37, +2.48 and +3.66), Nb +5.68 (principal values +4.36, +5.71 and +6.97), O1 −2.13 (principal values −3.85, −1.33 and −1.21), O2 −2.46 (principal values −4.16, −2.09 and −1.14), O3 −2.51 (principal values −4.44, −2.30 and −0.78).", "Static permittivity, with the ions free and the cell held: 17.0 along a, 24.6 along b and 38.5 along c, with a mean of 26.7. Of the 21.9 that the ions add to the mean, 4.00 comes from the vibration at 206 cm⁻¹ (kinetic energy 71% O, 17% Nb and 12% Mg), 2.45 from that at 231 cm⁻¹ (54% Mg and 42% O) and 2.15 from that at 168 cm⁻¹ (50% O, 38% Nb and 12% Mg). The lowest vibration that adds 0.1 or more is at 117 cm⁻¹ (85% Nb), and adds 1.32. The polar vibrations' mean frequency, weighted by what each adds and taken over inverse squares, is 206 cm⁻¹.", "Optical vibrations at Γ, without the longitudinal shift, run from 64 to 862 cm⁻¹, and number 105. The lowest one's kinetic energy is 75% Nb and 25% O, and the highest one's 87% O and 13% Nb. With the field that a long polar wave brings, the polar vibrations reach 858 cm⁻¹ at most, so the highest frequency is still the 862 of one that isn't polar."]}, "run_times": {"this_calculation": ["Our DFT code, RPBE DFPT Γ-point phonons, permittivity and Born charges with their ground state (36 atoms, 24 k-points, further k-points of its own for the field's response): 73 s on 16 vCPUs (AMD EPYC)."]}}